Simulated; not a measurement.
{"formula": "In2Ga9Sn", "space_group": "P4/mmm", "property": "electric field gradients and quadrupole couplings", "method": {"name": "r²SCAN", "program": "dft", "known_error": "In our tests on 74 crystals, 83 quadrupole couplings of various elements lay typically 10% from the measured ones, and within 25% four times in five, though small ones can be far off."}, "notes": ["The gradients are for atoms at rest. Vzz is the tensor's principal value of largest size. A coupling is the size of eQVzz/h, for the isotope's tabulated quadrupole moment Q (Stone, IAEA, INDC(NDS)-0833, 2021). A site's number counts its element's sites in the structure's order.", "Spin–orbit coupling is left out, which can move the gradients at and beside In and Sn. In our tests it moved some heavy elements' by next to nothing, and Bi's in Bi₂Se₃ by over half.", "The remaining notes are on the crystal's structure and ground state.", "r²SCAN puts grey tin, the reference for Sn, about 0.1 eV per atom too far below white tin, the metal (against the real difference in Mehl et al., arXiv:2010.07168). So a metal's formation energy can be about 0.1 eV too high for each Sn atom, as our fit to measured intermetallics also finds, with a wide scatter. That changes its energy above the hull only where elemental Sn is a competing phase."], "caution": "Some of these results are doubtful; see the notes after them.", "structure": {"cell": {"a": 4.34, "c": 12.911}, "sites": [["In", "2g", 0, 0, 0.3334], ["Ga", "1c", 0.5, 0.5, 0], ["Ga", "2e", 0, 0.5, 0.5], ["Ga", "2h", 0.5, 0.5, 0.3385], ["Ga", "4i", 0, 0.5, 0.1684], ["Sn", "1a", 0, 0, 0]], "relaxed_in": "r²SCAN", "starting_structure": "a calculated one from the Alexandria database"}, "values": {"sites": {"In": {"Vzz_1e21_V_per_m2": -0.28, "asymmetry": 0.0, "isotope": "115In", "quadrupole_coupling_size_MHz": 5.2, "highest_NQR_line_MHz": 0.867}, "Ga1": {"Vzz_1e21_V_per_m2": 0.35, "asymmetry": 0.0, "Vzz_axis": "along c", "isotope": "69Ga", "quadrupole_coupling_size_MHz": 1.45, "highest_NQR_line_MHz": 0.725}, "Ga2": {"Vzz_1e21_V_per_m2": -0.61, "asymmetry": 0.45, "Vzz_axis": "along c", "isotope": "69Ga", "quadrupole_coupling_size_MHz": 2.53, "highest_NQR_line_MHz": 1.31}, "Ga3": {"Vzz_1e21_V_per_m2": 0.6, "asymmetry": 0.0, "Vzz_axis": "along c", "isotope": "69Ga", "quadrupole_coupling_size_MHz": 2.47, "highest_NQR_line_MHz": 1.23}, "Ga4": {"Vzz_1e21_V_per_m2": 0.95, "asymmetry": 0.01, "Vzz_axis": "at right angles to c", "isotope": "69Ga", "quadrupole_coupling_size_MHz": 3.95, "highest_NQR_line_MHz": 1.97}, "Sn": {"Vzz_1e21_V_per_m2": -0.84, "asymmetry": 0.0}}}, "ground_state": {"method": "r²SCAN", "program": "dft", "energy_above_hull_meV_per_atom": 160, "magnetic_order": "none"}, "notes_on_the_results": {"notes": ["At Ga1, a coarser mesh of k-points changes the gradient by 6%.", "At Ga2, a coarser mesh of k-points changes the gradient by 8%.", "At Ga3, a coarser mesh of k-points changes the gradient by 16%.", "At Ga4, a coarser mesh of k-points changes the gradient by 8%.", "By Löwdin's projections, Ga2's p orbital along the axis of Vzz holds 0.59 electrons, and the two across it 0.58 each on average; Ga3's p orbital along the axis of Vzz holds 0.57 electrons, and the two across it 0.58 each on average; Ga4's p orbital along the axis of Vzz holds 0.56 electrons, and the two across it 0.58 each on average. These counts move charge from anions to cations, so they compare only between sites with like neighbours, and to about 0.03 electron. In our tests an imbalance of under 0.2 electron followed the gradient poorly.", "At In and Sn, a coarser mesh of k-points may change the gradient by up to a quarter, or by 0.04 × 10²¹ V/m² where it is small."]}, "run_times": {"this_property": ["r²SCAN single point with electric field gradients (12 atoms, 768 k-points): 9 s on 16 vCPUs (AMD EPYC).", "r²SCAN single point with electric field gradients (12 atoms, 384 k-points): 40 s on 4 vCPUs (Intel Xeon).", "r²SCAN single point (12 atoms, 384 k-points): 50 s on 4 vCPUs (Intel Xeon).", "Together these used 8.4 vCPU-minutes."]}}